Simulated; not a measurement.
{"molecule": "Si(OH)4", "what": "How tetrahydroxysilane ionises, takes up an electron and breaks into ions, in the gas", "formula": "H4O4Si", "ligands": {"OH": "hydroxo"}, "about": "Each species is calculated as one molecule in vacuum, in its lowest form found. Molecules are chosen to fill series, and some have never been made.", "series": ["The ions of M(OH)4, in the gas", "The ions of Si(OH)3X, in the gas", "The ions of SiX4, in the gas", "The ions of SiH₄₋ₙ(OH)ₙ, in the gas", "The ions of SiMe₄₋ₙ(OH)ₙ, in the gas", "The ions of SiF₄₋ₙ(OH)ₙ, in the gas", "The ions of SiCl₄₋ₙ(OH)ₙ, in the gas", "The ions of Si(NMe2)₄₋ₙ(OH)ₙ, in the gas", "The ions of Si(OH)ₙ, in the gas", "The ions of Si(OH)₄₋ₙ(OMe)ₙ, in the gas", "The ions of Si(OH)₄₋ₙ(OEt)ₙ, in the gas", "Ions by the loss of OH from M(OH)4, in the gas", "Ions by the loss of OH from Si(OH)3X, in the gas", "Ions by the loss of X from Si(OH)3X, in the gas", "Ions by the loss of X from SiX4, in the gas", "Ions by the loss of OH from SiH₄₋ₙ(OH)ₙ, in the gas", "Ions by the loss of OH from SiMe₄₋ₙ(OH)ₙ, in the gas", "Ions by the loss of OH from SiF₄₋ₙ(OH)ₙ, in the gas", "Ions by the loss of OH from SiCl₄₋ₙ(OH)ₙ, in the gas", "Ions by the loss of OH from Si(OH)ₙ, in the gas", "Ions by the loss of OH from Si(OH)₄₋ₙ(OMe)ₙ, in the gas", "Ions by the loss of OH from Si(OH)₄₋ₙ(OEt)ₙ, in the gas"], "method": {"program": "PySCF 2.15.1, with density fitting. Our own code converges most of its orbitals, by direct minimisation, moves the atoms, and does some of its sums in a faster order.", "structures": "Relaxed in ωB97X-D3(BJ) and def2-TZVP (def2-SVP on C and H past 12 atoms), with core potentials beyond Kr, and with diffuse s and p functions for an anion. Differences of its forces gave the harmonic vibrations. Hirshfeld's charges and spins rest on spherical, spin-restricted Hartree–Fock atoms in their ground configurations, with fractional fillings.", "search": "A neutral's shapes, conformers and spins were searched with the learned potential OrbMol-v2, and then with DFT. Each ion was relaxed in its likely spins, first in def2-SVP, from the neutral's structure, from forms that the potential proposed and, with up to 8 atoms, from stretched and bent ones. It's the lowest form that any start reached, even if its bonds changed. Other isomers weren't searched for, and may lie lower.", "energies": "Differences of single points on those structures, with all electrons and scalar relativity (X2C), in x2c-TZVPPall with diffuse s, p and d functions (on H, x2c-TZVPall with a diffuse s). Each electronic state is the lowest found in ωB97X-D3(BJ), and the other methods start from it. Open shells are unrestricted, and so is a singlet where that was found to lower it. The main method is ωB97M-V, whose VV10 term is added after convergence, and B2GP-PLYP is a double hybrid. Each species has the spin that is lowest in ωB97M-V, unless all three other functionals put another lower. PBE0, and r²SCAN more so, tend to spread a hole or an extra electron too widely, which makes such ions too stable. An anion counts only if it holds its electron, in ωB97M-V and at its own structure, since the energy of one that doesn't depends on the basis.", "CCSD(T)": "On BHandHLYP's determinant of the same state, in x2c-QZVPPall with diffuse s to f functions (on H, x2c-TZVPPall with diffuse s and p). The empty orbitals are cut to the natural ones with fillings over about 10⁻⁴, and MP2 adds the rest. The valence is correlated, with the outer core of groups 1 to 12 and the filled d shell of groups 13 and 14. It isn't extrapolated to a complete basis.", "shared_terms": "Every method's value includes the same spin–orbit shift, from two-component X2C with Boettger's screening, in a split-valence basis, with 30% exact and 70% non-collinear Slater exchange, whose spin part is scaled where a transition metal's spin would otherwise change. In tests that scaling itself lowered a state by up to 0.14 eV (2% of an ionisation energy), and which states had it isn't recorded. The shift can also miss much of a degenerate level's lowering, which matters most in small radicals of heavy metals. Adiabatic values and thresholds are for 0 K, with the same unscaled zero-point energies. Vertical ones have none. An affinity is positive where the anion lies below the neutral.", "neutrals_whose_search_was_refined_in_PBE0-D3(BJ)_in_dft": ["Si(OH)4", "Si(OH)3", "OH"]}, "checks_against_measurements": ["On 58 measured vertical ionisation energies of main-group molecules (all closed-shell, and mostly halides, hydrides and organics), ωB97M-V is off by a mean of 0.14 eV (1.3%), which passes the limit of 3% that was set beforehand, as do its trends. It had no case like this one, so this counts as unchecked.", "On 34 measured adiabatic ionisation energies of main-group molecules (mostly small hydrides, halides and alkyls, and none of Ga, In, Sn or Zn), ωB97M-V is off by a mean of 0.16 eV (1.6%), which passes the limit of 3% that was set beforehand, as do its trends. It had no case like this one, so this counts as unchecked.", "On 16 measured thresholds of dissociative ionisation (of halomethanes, three hydrides and three carbonyls), ωB97M-V is off by a mean of 0.25 eV (2.1%), which passes the limit of 3% that was set beforehand, as do its trends. It had no case like this one, so this counts as unchecked.", "Vertical affinities and the other thresholds have no check of their own."], "check_of_the_search": "120 of these molecules, of up to 25 atoms, were drawn at random and calculated again from other starts, with twice the search. Of 63 main-group ones, 59 kept their ionisation energies and adiabatic affinity within 0.05 eV (about 0.5% of an ionisation energy), and in 1 a value changed by over 0.2 eV or only one search found the ion. Of 57 with a transition metal, 54 kept their ionisation energies and adiabatic affinity within 0.05 eV (about 0.5% of an ionisation energy), and in none a value changed by over 0.2 eV or only one search found the ion.", "check_in_a_second_code": "Psi4 1.11 repeated ωB97M-V's single points for 56 small molecules drawn at random, from its own first guess and with no search for the electronic state. Of 99 adiabatic ionisation energies and affinities, 88 agree within 0.02 eV (about 0.2% of an ionisation energy, or 1% of an affinity), and 9 differ by over 0.1 eV. In 8 of those Psi4's total energies are the higher, as they would be if it stopped in a higher state. The median difference is 0.3 meV. ", "doubts": ["Some of these results are doubtful; see the notes after them."], "ionisation": {"vertical_ionisation_energy": {"eV": {"ωB97M-V": 11.82, "PBE0-D3(BJ)": 11.38, "r²SCAN-D4": 10.93, "B2GP-PLYP-D3(BJ)": 11.8, "CCSD(T)": 12.19}, "agreement": "They agree on its sign, and span 1.26 eV (11% of ωB97M-V's).", "of_which_eV": {"spin–orbit": 0.0}}, "adiabatic_ionisation_energy": {"eV": {"ωB97M-V": 10.94, "PBE0-D3(BJ)": 10.71, "r²SCAN-D4": 10.52, "B2GP-PLYP-D3(BJ)": 11.01, "CCSD(T)": 11.19}, "agreement": "They agree on its sign, and span 0.67 eV (6% of ωB97M-V's).", "of_which_eV": {"zero-point": -0.04, "spin–orbit": 0.0}}, "the_ion's_relaxation_from_the_neutral's_structure_in_ωB97M-V_eV": -0.84, "the_orbital_that_is_emptied_in_ωB97M-V": {"percent_on": {"O 2p": 98}, "rms_radius_Å": 1.8, "without_that_electron_it_is_a": "doublet"}}, "attachment": {"notes": ["At the neutral's structure, Si(OH)4⁻ isn't bound in these calculations, so no vertical affinity is given.", "The lowest form found of Si(OH)4⁻ doesn't hold its electron in ωB97M-V."]}, "breaking": {"a_threshold_is": "The least energy that an electron has to bring, for two parts at rest in their lowest forms. An ion can appear later than that, since no barrier or rate of breaking is calculated, and attachment happens only at the molecule's resonances, which aren't calculated either. A negative threshold means that the step gives out energy. To break a bond into neutrals or an ion pair, an electron usually has to excite the molecule first, which can take several eV more than the energy given. Only the breaks that are listed were calculated, and another, such as one within a ligand or the loss of H2 or HX, may need less.", "breaks": [{"parts": [{"species": "Si(OH)3", "name": "trihydroxosilicon", "spins": {"Si(OH)3": "doublet", "Si(OH)3⁺": "singlet", "Si(OH)3⁻": "singlet"}, "in_ωB97M-V_eV": {"adiabatic ionisation energy": 6.6, "adiabatic electron affinity": 1.44}}, {"species": "OH", "name": "hydroxyl radical", "spins": {"OH": "doublet", "OH⁺": "triplet", "OH⁻": "singlet"}, "in_ωB97M-V_eV": {"adiabatic ionisation energy": 12.98, "adiabatic electron affinity": 1.7}}], "thresholds": [{"bond dissociation energy at 0 K": "Si(OH)4 → Si(OH)3 + OH", "eV": {"ωB97M-V": 5.91, "PBE0-D3(BJ)": 5.62, "r²SCAN-D4": 5.6, "B2GP-PLYP-D3(BJ)": 5.82, "CCSD(T)": 5.92}, "agreement": "They agree on its sign, and span 0.32 eV (5% of ωB97M-V's).", "of_which_eV": {"zero-point": -0.21, "spin–orbit": 0.0}}, {"dissociative ionisation": "e⁻ + Si(OH)4 → Si(OH)3⁺ + OH + 2 e⁻", "eV": {"ωB97M-V": 12.5, "PBE0-D3(BJ)": 12.43, "r²SCAN-D4": 12.46, "B2GP-PLYP-D3(BJ)": 12.5, "CCSD(T)": 12.63}, "agreement": "They agree on its sign, and span 0.20 eV (2% of ωB97M-V's).", "of_which_eV": {"zero-point": -0.17, "spin–orbit": 0.0}, "dissociation_energy_of_Si(OH)4⁺_into_these_in_ωB97M-V_eV": 1.56}, {"dissociative ionisation": "e⁻ + Si(OH)4 → Si(OH)3 + OH⁺ + 2 e⁻", "eV": {"ωB97M-V": 18.88, "PBE0-D3(BJ)": 18.58, "r²SCAN-D4": 18.6, "B2GP-PLYP-D3(BJ)": 18.75, "CCSD(T)": 18.85}, "agreement": "They agree on its sign, and span 0.30 eV (2% of ωB97M-V's).", "of_which_eV": {"zero-point": -0.25, "spin–orbit": 0.0}, "dissociation_energy_of_Si(OH)4⁺_into_these_in_ωB97M-V_eV": 7.94}, {"dissociative attachment": "e⁻ + Si(OH)4 → Si(OH)3⁻ + OH", "eV": {"ωB97M-V": 4.46, "PBE0-D3(BJ)": 4.42, "r²SCAN-D4": 4.51, "B2GP-PLYP-D3(BJ)": 4.57, "CCSD(T)": 4.57}, "agreement": "They agree on its sign, and span 0.15 eV (3% of ωB97M-V's).", "of_which_eV": {"zero-point": -0.24, "spin–orbit": 0.0}}, {"dissociative attachment": "e⁻ + Si(OH)4 → Si(OH)3 + OH⁻", "eV": {"ωB97M-V": 4.2, "PBE0-D3(BJ)": 4.04, "r²SCAN-D4": 3.99, "B2GP-PLYP-D3(BJ)": 4.08, "CCSD(T)": 4.14}, "agreement": "They agree on its sign, and span 0.21 eV (5% of ωB97M-V's).", "of_which_eV": {"zero-point": -0.21, "spin–orbit": 0.0}}, {"ion pair": "e⁻ + Si(OH)4 → Si(OH)3⁺ + OH⁻ + e⁻", "eV": {"ωB97M-V": 10.8, "PBE0-D3(BJ)": 10.86, "r²SCAN-D4": 10.84, "B2GP-PLYP-D3(BJ)": 10.76, "CCSD(T)": 10.85}, "agreement": "They agree on its sign, and span 0.10 eV (1% of ωB97M-V's).", "of_which_eV": {"zero-point": -0.16, "spin–orbit": 0.0}}]}], "notes": ["In ωB97M-V the lowest dissociative ionisation here is e⁻ + Si(OH)4 → Si(OH)3⁺ + OH + 2 e⁻, at 12.50 eV. It's the lowest in the other methods too.", "In ωB97M-V the lowest dissociative attachment here is e⁻ + Si(OH)4 → Si(OH)3 + OH⁻, at 4.20 eV. It's the lowest in the other methods too."]}, "structures": [{"species": "Si(OH)4", "spin": "singlet", "in_ωB97X-D3(BJ)": {"parts": [{"part": "Si", "count": 1, "Hirshfeld_charge_e": 0.56}, {"part": "OH", "count": 4, "distances_Å": {"Si–O": 1.636}, "Hirshfeld_charge_e": -0.14}], "angles_degrees": {"O–Si–O": [106, 116]}, "zero_point_energy_eV": 1.586, "atoms_Å": "Si 0.000 0.000 0.000; O -1.574 -0.435 -0.091; H -2.215 0.276 -0.163; O 0.050 1.376 0.883; H 0.837 1.917 0.794; O 0.798 -1.280 0.633; H 0.338 -1.785 1.306; O 0.726 0.339 -1.426; H 1.039 -0.408 -1.940"}}, {"species": "Si(OH)4⁺", "spin": "doublet", "⟨S²⟩_in_ωB97M-V": 0.76, "starts_relaxed": {"by the learned potential": 34, "by DFT": 3}, "in_ωB97X-D3(BJ)": {"parts": [{"part": "Si", "count": 1, "Hirshfeld_charge_e": 0.71, "Hirshfeld_spin": 0.01}, {"part": "OH", "count": 2, "distances_Å": {"Si–O": 1.58}, "Hirshfeld_charge_e": -0.03, "Hirshfeld_spin": 0.0}, {"part": "OH", "count": 2, "distances_Å": {"Si–O": 1.685}, "Hirshfeld_charge_e": 0.17, "Hirshfeld_spin": 0.49}], "angles_degrees": {"O–Si–O": [82, 110, 112, 124]}, "zero_point_energy_eV": 1.542, "atoms_Å": "Si 0.000 0.000 0.000; O -1.543 -0.337 0.053; H -2.250 -0.045 -0.529; O 0.439 1.123 1.176; H 1.338 1.503 1.156; O 0.841 -1.037 1.027; H 0.391 -1.389 1.818; O 0.799 0.288 -1.332; H 0.657 -0.060 -2.216"}}], "notes_on_the_results": {"doubts": ["ωB97M-V is 0.36 eV from CCSD(T) for the vertical ionisation energy, so the main value is unsure."]}, "run_times": ["ωB97X-D3(BJ) relaxations of a neutral species, with its vibrations, and its single points in four functionals and with spin–orbit coupling, and its ions at that structure, its Hartree–Fock orbitals and its dipole in small fields, in PySCF, 3 runs (2 to 9 atoms): 21 to 369 s each on 4 vCPUs (AMD EPYC).", "CCSD(T) in a quadruple-zeta basis, in PySCF, 6 runs (7 to 9 atoms): 31 to 497 s each on 8 vCPUs (AMD EPYC, Intel Xeon).", "search over the ions' shapes, conformers and spins, with the learned potential OrbMol-v2, 2 runs (7 to 9 atoms): 38 to 53 s each on 4 vCPUs (AMD EPYC).", "ωB97X-D3(BJ) relaxations of a cation, with its vibrations, and its single points in four functionals and with spin–orbit coupling, in PySCF, 3 runs (2 to 9 atoms): 16 to 574 s each on 4 vCPUs (AMD EPYC).", "ωB97X-D3(BJ) relaxations of an anion, in PySCF (9 atoms): 871 s on 4 vCPUs (AMD EPYC).", "ωB97X-D3(BJ) relaxations of an anion, with its vibrations, and its single points in four functionals and with spin–orbit coupling, in PySCF, 2 runs (2 to 7 atoms): 16 to 380 s each on 4 vCPUs (AMD EPYC).", "CCSD(T) in a quadruple-zeta basis, in PySCF, 3 runs (2 atoms): 8 s each on 4 vCPUs (AMD EPYC)."]}